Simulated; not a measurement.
{"formula": "Ca2ZrS4", "space_group": "Pbam", "property": "refractive index and optical absorption", "method": {"name": "r²SCAN by independent particles, moved to HSE06's gap, without excitons, local fields, phonons or spin–orbit coupling", "program": "dft", "known_error": "In our tests on 54 crystals with direct gaps over 1.2 eV, it missed the refractive index measured below the gap by 3% on average, while Abbe numbers were about a quarter too high, and absorption near the edge was often only half the measured."}, "notes": ["The onsets share the error of HSE06's gap. In our tests on 150 semiconductors to which it gave 1 to 4 eV, HSE06 missed the measured gap by 0.3 eV on average, and was up to about 1 eV too narrow in ionic ones.", "The remaining notes are on the crystal's structure and ground state.", "The gap in r²SCAN is typically 20 to 30% too narrow, by our tests."], "values": {"refractive_index_at_long_wavelengths": 2.46, "electronic_permittivity": 6.04, "refractive_index_at_589_nm": 2.67, "refractive_index_at_589_nm_by_polarisation": {"along a": 2.61, "along b": 2.61, "along c": 2.78}, "birefringence_at_long_wavelengths": 0.095, "birefringence_at_589_nm": 0.168, "abbe_number": null, "onset_of_direct_absorption_at_1_per_μm_eV": 2.57, "onset_above_band_gap_eV": 0.41, "onset_of_direct_absorption_at_10_per_μm_eV": 3.01, "direct_absorption_at_589_nm_per_μm": 0, "efficiency_of_an_ideal_solar_cell_0.5_μm_thick_by_direct_absorption_percent": 10.8}, "structure": {"cell": {"a": 6.999, "b": 11.764, "c": 3.888}, "sites": [["Ca", "4g", 0.0943, 0.3169, 0], ["Zr", "2b", 0, 0, 0.5], ["S", "4g", 0.238, 0.0453, 0], ["S", "4h", 0.1213, 0.7965, 0.5]], "relaxed_in": "r²SCAN", "starting_structure": "a calculated one from the Alexandria database"}, "ground_state": {"method": "r²SCAN", "program": "dft", "energy_above_hull_meV_per_atom": 23, "magnetic_order": "none"}, "notes_on_the_results": {"notes": ["Every transition is moved up by 0.56 eV, which makes the least direct gap 2.16 eV, as in HSE06. That is also its band gap.", "The transition across r²SCAN's least direct gap, at Γ, is weak: its Kane energy 2|p|²/m is 0.03 eV, as a mean over polarisations (0.00 along a, 0.09 along b and 0.00 along c). The first transition at that point whose mean Kane energy is 1 eV or more lies 1.00 eV higher.", "Direct absorption that is under 1 per μm, but can still matter in a thick piece, begins at the least direct gap of 2.16 eV.", "Some polarisation reaches 1 per μm at 2.47 eV, and at 3.16 eV all of them do, a spread of 0.69 eV. By axis, it is first reached at 2.47 eV along a, 3.16 eV along b and 2.57 eV along c.", "Up to 9 eV, the mean ε₂, smoothed, has peaks of 7.9 at 3.9 eV and 8.1 at 6.8 eV.", "The mean index rises by 0.2543 from 656 to 486 nm, for an Abbe number of 6.6, which doesn't count, since the crystal absorbs at or near those wavelengths.", "Sunlight (AM1.5G) offers 11.3 mA/cm² above the band gap of 2.16 eV, of which a film 500 nm thick on a mirror, with no reflection at its front, absorbs 6.3. With only the radiative loss of a perfect absorber with that gap, a film's efficiency would be 10.8%.", "The remaining notes are on the crystal's structure and ground state.", "Another structure of this formula, one from our own calculations in space group Cmmm, lies 21 meV per atom below the crystal."]}, "run_times": {"this_property": ["HSE06 single point with band energies (14 atoms, 30 k-points, bands at 3 k-points): 20 s on 16 vCPUs (AMD EPYC).", "r²SCAN single point with independent-particle optics, 2 runs (14 atoms, 60 k-points): 19 s (1 k-point for the optics, 54 empty bands) and 6.6 min (90 empty bands) on 4 vCPUs (AMD EPYC).", "Together these used 33 vCPU-minutes."]}}